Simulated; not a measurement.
{"formula": "ZnSn2O5", "space_group": "Cmcm", "property": "point defect", "of": {"defect": "Zn on Sn's site"}, "method": {"name": "HSE06 supercell at one k-point, with the atoms held where r²SCAN left them after a search in PBEsol, and corrected for its size", "program": "VASP 6.6.1, with our DFT code for the band gap and the permittivities, and pydefect 0.10.1 for the correction", "known_error": "This sort of defect wasn't checked systematically, but donors' levels deeper than 0.1 eV were 0.3 eV from measured ones on average, and anion vacancies' 0.5 eV; it binds localised holes less deeply than our study in r²SCAN, by up to 2 eV in the widest gaps."}, "notes": ["Charges from +2 to −2 were calculated, in a supercell of 80 atoms whose images lie 10.3 Å apart. There, at one mean-value k-point, away from Γ, VASP relaxed 14 defect structures with PBEsol, and then, with r²SCAN, the best at each charge that the defect held. A relaxation stops, often at its first step in the second functional, once it is predicted to gain under 4 meV more in the first or 8 meV in the second, and that gain is counted. One that runs out of steps may have up to 50 meV left. The size correction (after Kumagai and Oba) uses a static permittivity of 9.2 to 15.7 by axis.", "The remaining notes are on the crystal's structure and ground state.", "The gap of an oxide of Zn, Cd, In or tetravalent Sn in r²SCAN is often half the real one."], "caution": "Some of these results are doubtful; see the notes after them.", "values": {"stable_charges": null, "transition_levels": null}, "structure": {"cell": {"a": 3.937, "b": 10.326, "c": 10.28}, "sites": [["Zn", "4c", 0, 0.1823, 0.25], ["Sn", "8f", 0, 0.1368, 0.567], ["O", "4c", 0, 0.7752, 0.25], ["O", "8f", 0, 0.0513, 0.1135], ["O", "8f", 0, 0.3076, 0.06]], "relaxed_in": "r²SCAN", "starting_structure": "a calculated one from the Alexandria database"}, "ground_state": {"method": "r²SCAN", "program": "our DFT code", "energy_above_hull_meV_per_atom": 85, "magnetic_order": "none"}, "notes_on_the_results": {"notes": ["VASP then ran HSE06 on five of the defect's structures and on the perfect cell, with the atoms held. Those are the states that were stable in r²SCAN or might become so, and the hybrid hasn't tested any other charge. The valence-band top is the perfect cell's highest level, moved by r²SCAN's step from its k-point to the true top, and the gap of 2.7 eV is HSE06's by our DFT code. These values leave out spin–orbit coupling, which hardly changes the ground state's gap.", "Its levels in HSE06 aren't settled, since not every run finished soundly.", "Counting from the valence-band top, the study from r²SCAN's energies, in the same gap, has (0/−1) unsettled at 0.14 eV; (−1/−2) at 1.76 eV. That study's energy at a charge of −1 isn't plain r²SCAN's, whose self-interaction tends to spread a carrier. The trapped hole's energy is taken from its orbital, as calculated in the same structure without that carrier.", "These further numbers aren't settled. By HSE06's own states, at 0, −1 and −2, (0/−1) lies 0.76 eV above the valence-band top, and (−1/−2) lies 1.36 eV below the conduction-band bottom."]}, "run_times": {"this_property": ["Our DFT code, r²SCAN single point (16 atoms, 48 k-points): 11 s on 4 vCPUs (Intel Xeon Platinum 8259CL).", "Our DFT code, HSE06 single point with band energies (16 atoms, 81 k-points, bands at 3 k-points): 83 s on 16 vCPUs (Intel Xeon).", "Our DFT code, r²SCAN single point with band energies (16 atoms, 96 k-points, bands at 4 k-points): 12 s on 4 vCPUs (Intel Xeon 6975P-C).", "Our DFT code, r²SCAN DFPT Γ-point phonons, permittivity and Born charges with their ground state (16 atoms, 80 k-points, further k-points of its own for the field's response): 6.0 min on 4 vCPUs (Intel Xeon Platinum 8488C).", "pydefect, finite-size charge corrections, 26 runs: 2 to 8 s each on 4 vCPUs (AMD EPYC), summing to 96 s.", "Its runs, timed or not, include those on the perfect crystal, and the semilocal search for the defect's structures."]}}